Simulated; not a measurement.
{"formula": "ZnSe2O5", "space_group": "C2/c", "property": "dielectric response", "method": {"name": "r²SCAN perturbation theory, at 0 K", "program": "dft", "known_error": "In our tests against measurements, in r²SCAN, electronic permittivities of main-group and closed-shell compounds were typically 4% too high (65 crystals), and static ones under 20 were 4% off (85, mostly measured at room temperature)."}, "notes": ["The indices and the reflectance, at normal incidence, hold well below the gap and above the vibrations, and the polarisability is by Clausius and Mossotti's relation. A single permittivity is a mean over directions, and the single index and the reflectance follow from the mean electronic permittivity. The principal indices are listed lowest first, and the birefringence is their spread.", "Tensors have x along a and y in the plane of a and b, and a Born tensor is that of the atom at its site's listed position, with a row for each direction of the field. An element's sites are numbered in the structure's order.", "The listed frequencies are harmonic, at Γ and transverse, with each degenerate set given once. Stability away from Γ wasn't calculated.", "The remaining notes are on the crystal's structure and ground state.", "The gap in r²SCAN is typically 20 to 30% too narrow, by our tests."], "caution": "Some of these results are doubtful; see the notes after them.", "structure": {"cell": {"a": 7.96, "b": 10.628, "c": 5.749, "beta": 118.08}, "sites": [["Zn", "4e", 0, 0.0795, 0.25], ["Se", "8f", 0.1524, 0.3566, 0.1242], ["O", "4e", 0, 0.4227, 0.25], ["O", "8f", 0.1481, 0.0663, 0.6627], ["O", "8f", 0.1908, 0.2091, 0.2336]], "relaxed_in": "r²SCAN", "starting_structure": "a guess, made by putting other elements into another crystal's structure, and relaxing or resizing it with learned potentials"}, "values": {"static_permittivity": 10.3, "electronic_permittivity": 3.78, "ionic_permittivity": 6.54, "refractive_index": 1.95, "principal_refractive_indices": [1.805, 1.945, 2.077], "birefringence": 0.272, "reflectance_below_the_gap": 0.103, "electronic_polarisability_Å3_per_formula_unit": 12.3, "static_permittivity_tensor": [[13.4, 0, 1.3], [0, 9.78, 0], [1.3, 0, 7.82]], "electronic_permittivity_tensor": [[4.31, 0, -0.07], [0, 3.78, 0], [-0.07, 0, 3.26]], "born_charges_e": [{"site": "Zn", "mean": 2.71, "tensor": [[2.66, 0, 0.38], [0, 3.0, 0], [-0.01, 0, 2.46]]}, {"site": "Se", "mean": 2.95, "tensor": [[3.79, -0.68, 0.01], [0.09, 3.1, 0.27], [-0.05, 0.52, 1.96]]}, {"site": "O1", "mean": -2.06, "tensor": [[-3.98, 0, 1.58], [0, -1.18, 0], [0.45, 0, -1.01]]}, {"site": "O2", "mean": -1.77, "tensor": [[-1.88, -0.83, -1.04], [-0.82, -1.69, -0.65], [-0.34, -0.28, -1.75]]}, {"site": "O3", "mean": -1.5, "tensor": [[-1.24, 0.26, 0.05], [-0.17, -2.33, 0.59], [0.17, -0.18, -0.94]]}], "infrared_active_frequencies_cm-1": [66, 100, 105, 137, 159, 189, 198, 217, 237, 257, 296, 325, 382, 422, 442, 484, 528, 737, 740, 840, 857], "permittivity_that_each_adds": [1.19, 0.01, 0.02, 0.99, 0.46, 0.72, 0.0, 0.53, 0.02, 0.07, 0.01, 0.81, 0.01, 0.21, 0.14, 0.01, 0.87, 0.2, 0.14, 0.02, 0.1], "other_optical_frequencies_cm-1": [82, 91, 103, 115, 138, 142, 147, 168, 192, 213, 226, 259, 273, 279, 345, 379, 432, 449, 450, 576, 777, 793, 835, 868], "highest_polar_longitudinal_frequency_cm-1": 910}, "ground_state": {"method": "r²SCAN", "program": "dft", "energy_above_hull_meV_per_atom": 7, "magnetic_order": "none"}, "notes_on_the_results": {"notes": ["The k-mesh may be coarse for the vibrations. It wasn't refined further, since a small error in their forces would change the static permittivity by under 4%.", "Of the 6.54 that the ions add to the mean permittivity, 1.19 comes from the vibration at 66 cm⁻¹ (kinetic energy 67% O, 17% Zn and 15% Se), 0.99 from that at 137 cm⁻¹ (45% O, 36% Zn and 19% Se) and 0.87 from that at 528 cm⁻¹ (89% O and 10% Se). The polar vibrations' mean frequency, weighted by what each adds and taken over inverse squares, is 128 cm⁻¹.", "The lowest optical vibration's kinetic energy is 67% O, 17% Zn and 15% Se, and the highest one's 89% O and 11% Se.", "The structure's symmetry forbids piezoelectricity.", "The remaining notes are on the crystal's structure and ground state.", "The crystal lies 7 meV per atom above another structure of this formula, one from the Materials Project in space group Pbcn."]}, "run_times": {"this_property": ["r²SCAN DFPT Γ-point phonons, permittivity and Born charges with their ground state (16 atoms, 45 k-points, further k-points of its own for the field's response): 35 s on 16 vCPUs (Intel Xeon)."]}}